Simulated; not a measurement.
{"formula": "AgGaS2", "space_group": "I-42d", "property": "self-trapping of a carrier as a small polaron", "of": {"carrier": "electron"}, "method": {"name": "r²SCAN supercell at one k-point, searched from several distortions in PBEsol, with the carrier's self-interaction avoided by taking its energy from an orbital of the distorted, neutral cell and its forces from a run with a twentieth of it, and corrected for the cell's size", "program": "VASP 6.6.1, with our DFT code for the permittivities, and pydefect 0.10.1 for the correction", "known_error": "In 34 cases in oxides and halides, of which only three were free holes, it agreed with measurement on whether a carrier traps itself."}, "notes": ["A starting distortion around a single atom was calculated for Ga and Ag, and for no other element.", "The remaining notes are on the crystal's structure and ground state.", "r²SCAN puts Cu's and Ag's filled d levels too high, so such a compound's gap is typically 0.6 to 1.1 eV too narrow, and can close."], "structure": {"cell": {"a": 5.756, "c": 10.391}, "sites": [["Ag", "4a", 0, 0, 0], ["Ga", "4b", 0, 0, 0.5], ["S", "8d", 0.2893, 0.25, 0.125]], "relaxed_in": "r²SCAN", "starting_structure": "a measured one from the Crystallography Open Database"}, "values": {"trapping_energy_eV": 0.0}, "ground_state": {"method": "r²SCAN", "program": "our DFT code", "energy_above_hull_meV_per_atom": 0, "magnetic_order": "none"}, "notes_on_the_results": {"notes": ["The supercell has 48 atoms, and its images lie 10.5 Å apart. In that cell, at one mean-value k-point, away from Γ, VASP relaxed three starting distortions with PBEsol, in which none bound the electron, and then the likeliest of them with r²SCAN. In r²SCAN, at that k-point, the undistorted cell's lowest empty orbital is 51% on S, 33% on Ga and 17% on Ag, counting only what lies within spheres about the atoms, which would miss much of it if it is s-like.", "No self-trapped electron was found. Held on a single Ga (one with 4 S neighbours), it costs 0.92 eV more than a free electron at the conduction-band bottom, and is on the verge of spreading out. So the trapping energy is given as 0. A large polaron, wider than the cell, isn't ruled out."]}, "run_times": {"this_property": ["Our DFT code, r²SCAN single point (8 atoms, 75 k-points): 6 s on 4 vCPUs (AMD EPYC).", "Our DFT code, r²SCAN DFPT Γ-point phonons, permittivity and Born charges with their ground state (8 atoms, 5×5×5 k-mesh, further k-points of its own for the field's response): 34 s on 16 vCPUs (AMD EPYC).", "pydefect, finite-size charge corrections: 4 s on 4 vCPUs (AMD EPYC)."]}}